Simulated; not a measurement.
{"formula": "Cu4AuZn4", "space_group": "I4/mmm", "property": "optical response and colour of a metal", "method": {"name": "r²SCAN", "program": "dft", "known_error": "In our tests on 21 metals, its reflectance near 633 nm missed the measured one by 4 percentage points in the median, but by 19 to 28 in copper, TiN and AuAl₂, and in an earlier test by 38 in VN."}, "notes": ["The spectrum is that of independent particles, without local fields or spin–orbit coupling. The free electrons' damping isn't calculated, but taken as 0.1 eV. The transitions between bands are smeared by 0.1 eV, and their lifetimes, which would smooth peaks and dips, are left out.", "A reflectance is a flat surface's at normal incidence, and the colour is that of its mirror reflection in daylight. They and ε are means over polarisations. The film is free-standing and has that mean ε, and the sunlight is AM1.5G. The sphere is far smaller than the wavelength, and a value for a range is a mean over photon energy. The dip is the lowest clear local minimum from 390 to 750 nm, and its place is only rough.", "r²SCAN puts the filled d bands of Cu too high, so any transitions from them begin too low, in a true metal by some tenths of an eV.", "The lowest plasmon is taken as the first energy at which ε₁ rises through zero with an ε₂ under 2, or under 5 if that zero is sharp. The strongest peak of energy loss can lie far higher. Over 8 eV ε₁ often grazes zero, so the plasmon can be many eV wide, and another zero could have counted. Its energy hasn't been tested against measurement."], "values": {"unscreened_plasma_energy_of_free_electrons_eV": 8.83, "least_unscreened_plasma_energy_over_polarisations_eV": 8.76, "polarisation_of_plasmon_and_onset": "none, as they are those of the mean ε", "lowest_plasmon_eV": 11.1, "interband_onset_eV": null, "reflectance_percent": {"450 nm": 60, "550 nm": 57, "633 nm": 82, "650 nm": 86}, "permittivity_at_633_nm": {"ε1": -12, "ε2": 5.0}, "dip_in_reflectance": {"wavelength_nm": 540, "reflectance_percent": 56}, "interband_ε2": {"0.5 eV": 58, "0.75 eV": 24, "1 eV": 11, "1.25 eV": 6.6, "1.5 eV": 3.7, "2 eV": 4.5, "3 eV": 9.5, "5 eV": 4.9}, "plasmonic_quality_−ε1/ε2_at_633_nm": 2.5, "colour_CIELAB": {"L*": 83, "a*": 11, "b*": 2, "C*": 11}, "sunlight_absorbed_by_an_opaque_piece_percent": 18, "daylight_through_a_10_nm_film_percent": 38, "width_of_hyperbolic_range_eV": 0.0, "absorption_of_a_small_sphere_in_water_um2_per_um3": {"400 to 700 nm": 21, "700 to 1350 nm": 0.88}, "mean_interband_ε2_from_800_to_2500_nm": 17}, "structure": {"cell": {"a": 7.989, "c": 3.707}, "sites": [["Cu", "8h", 0.3274, 0.3274, 0], ["Au", "2a", 0, 0, 0], ["Zn", "8i", 0.3303, 0, 0]], "relaxed_in": "r²SCAN", "starting_structure": "a calculated one from the Alexandria database"}, "ground_state": {"method": "r²SCAN", "program": "dft", "energy_above_hull_meV_per_atom": 36, "magnetic_order": "none"}, "notes_on_the_results": {"notes": ["The free electrons' plasma energy is 8.83 eV (8.8 across c and 9.0 along c). With the transitions between bands, the lowest plasmon lies at 11.10 eV, where the mean ε₁ rises through zero and ε₂, with the free electrons' part, is 1.7.", "Up to 8 eV, the mean ε₂ of the transitions between bands has a local peak of 13 at 2.4 eV. It is already over 1 at 0.3 eV, the lowest energy that is looked at, so no onset is given. A clear window, in which it stays under 1 just above the plasmon, is looked for only where the plasmon lies under 5 eV.", "At 633 nm, depending on the polarisation, it reflects 84% across c and 80% along c, a contrast of 3 points by the unrounded values.", "Between 0.5 and 5 eV, a small sphere of it in water absorbs with its most prominent peak at 2.15 eV, where its cross-section for each volume is 25 μm² per μm³ and ε is −6.3 + 8.0i for the polarisation that absorbs most. By 5 eV that cross-section has risen further, to 108. The sphere's plasmon needs ε₁ near −3.5 and a small ε₂."]}, "run_times": {"this_property": ["r²SCAN single point with independent-particle optics (9 atoms, 648 k-points, 112 bands, k·p interpolation between the k-points): 3.4 min on 4 vCPUs (Intel Xeon)."]}}